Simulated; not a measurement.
{"formula": "SmScO3", "space_group": "Pnma", "property": "the electronic and static permittivities, Born charges and optical vibrations at Γ", "method": {"name": "the dielectric response, starting from the crystal as relaxed in r²SCAN+D4", "program": "our DFT code", "run_in": "r²SCAN+D4", "as_run": ["Our DFT code calculated the response to a field by perturbation theory in r²SCAN, and the vibrations at Γ from displacements in r²SCAN+D4, for the relaxed crystal."], "by_quantity": ["birefringence: r²SCAN, of the electrons alone, at long wavelengths; in size", "electronic permittivity: r²SCAN", "refractive index: r²SCAN, of the electrons alone, at long wavelengths"], "in_general": "Perturbation theory gives the electronic permittivity and, except in most magnets, the Born charges. Where it can't take the ground state's functional, another stands in. Harmonic vibrations give the ions' part. Against measurements, r²SCAN's electronic permittivity was typically 5% off (HSE06's 2%), at worst 31% high or 66% low, and the top frequency 3%. Across 120 crystals, r²SCAN's static permittivity was typically 4% off below 20, and 21% above. Our DFT code gives the electrons' response and force constants. A repeat uses VASP. Our own scripts take slopes where runs give only forces or Berry phases, impose symmetry and sum rules, find the modes, and apply Gonze and Lee's formulas.", "caveats": ["Our PAW files hold the 4f electrons of Sm in the core, as those of a trivalent ion, so its 4f moments and levels are left out unless a method treats that shell by name."]}, "notes": ["Our DFT code calculated the response to a field by perturbation theory in r²SCAN, and the vibrations at Γ from displacements in r²SCAN+D4, for the relaxed crystal."], "values": {"electronic_permittivity": "4.47 (in r²SCAN)", "static_permittivity": 23.4, "refractive_index": "2.115 (in r²SCAN)", "birefringence": "0.057 (in r²SCAN)", "lowest_optical_vibration_at_Γ_in_cm⁻¹": 88, "highest_vibration_at_Γ_without_the_longitudinal_shift_in_cm⁻¹": 674, "highest_vibration_at_Γ_with_the_longitudinal_shift_in_cm⁻¹": 681}, "structure": {"cell": {"a": 5.76, "b": 7.946, "c": 5.501}, "sites": [["Sm", "4c", 0.06, 0.25, 0.4827], ["Sc", "4a", 0, 0, 0], ["O", "4c", 0.4544, 0.25, 0.6165], ["O", "8d", 0.1972, 0.5611, 0.6952]], "relaxed_in": "r²SCAN+D4", "starting_structure": "a measured one from the Crystallography Open Database"}, "notes_on_the_results": {"notes": ["Electronic permittivity ε∞, with the ions held: 4.53 along a, 4.32 along b and 4.57 along c, with a mean of 4.47. Well below the gap and above the vibrations, the mean gives a refractive index of 2.115, and the birefringence is 0.057.", "Born charges in e, as means over directions: Sm +3.91 (principal values +3.57, +3.89 and +4.27), Sc +3.99, O1 −2.65 (principal values −3.07, −2.91 and −1.98), O2 −2.62 (principal values −3.27, −2.47 and −2.13).", "Static permittivity, with the ions free and the cell held: 21.0 along a, 24.6 along b and 24.5 along c, with a mean of 23.4. Of the 18.9 that the ions add to the mean, 3.85 comes from the vibration at 141 cm⁻¹ (kinetic energy 67% O, 21% Sm and 12% Sc), 3.39 from that at 172 cm⁻¹ (55% O, 29% Sm and 16% Sc) and 1.75 from that at 201 cm⁻¹ (41% O, 34% Sm and 26% Sc). The lowest vibration that adds 0.1 or more is at 103 cm⁻¹ (82% Sm and 13% Sc), and adds 0.23. The polar vibrations' mean frequency, weighted by what each adds and taken over inverse squares, is 200 cm⁻¹.", "Optical vibrations at Γ, without the longitudinal shift, run from 88 to 674 cm⁻¹, and number 57. The lowest one's kinetic energy is 78% Sm and 16% O, and the highest one's 100% O. With the field that a long polar wave brings, the highest frequency in any direction is 681 cm⁻¹, and that vibration's kinetic energy is 76% O and 20% Sc."]}, "run_times": {"this_calculation": ["Our DFT code, r²SCAN+D4 finite-difference Γ-point phonons with their ground state (20 atoms, 36 k-points): 4.9 min on 16 vCPUs (AMD EPYC).", "Our DFT code, r²SCAN DFPT permittivity and Born charges with their ground state (20 atoms, 36 k-points, 144-point k-mesh for the field's response in a reduced basis): 58 s on 16 vCPUs (AMD EPYC).", "Together these used 94 vCPU-minutes."]}}